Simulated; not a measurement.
{"formula": "CsYCoBr6", "space_group": "C2", "property": "electric field gradients and quadrupole couplings", "method": {"name": "r²SCAN+U+rVV10 (U = 2.3 eV on Co)", "program": "dft", "known_error": "In our tests on 74 crystals, none a known magnet or with a U, 83 quadrupole couplings lay typically 10% from the measured ones, but small ones can be far off, and in four salts with nearly degenerate d orbitals Fe's Mössbauer splittings were mostly 1.6 to 3 times too large."}, "notes": ["The gradients are for atoms at rest. Vzz is the tensor's principal value of largest size. A coupling is the size of eQVzz/h, for the isotope's tabulated quadrupole moment Q (Stone, IAEA, INDC(NDS)-0833, 2021). A site's number counts its element's sites in the structure's order.", "The gradients are those of the magnetic state, whose order, uneven filling of the orbitals or slight distortion can give a site a gradient or an asymmetry that the structure's symmetry forbids. Where it makes a site's atoms differ, the largest is given. An NQR line leaves out the hyperfine field of that order, which would split it.", "The remaining notes are on the crystal's structure and ground state.", "The crystal's structure is within 0.1 Å of space group P312.", "In our tests on five chlorides and bromides, the gap in r²SCAN with a U was up to 1.5 eV too narrow.", "r²SCAN+U+rVV10 can choose the wrong magnetic order, or give one to a crystal that really has none.", "With a U, an order of the d orbitals can distort a crystal far more than it really does."], "caution": "The crystal's structure or ground state is in some doubt; see the notes after the results.", "structure": {"cell": {"a": 6.926, "b": 12.06, "c": 8.101, "beta": 90.01}, "sites": [["Cs", "2a", 0, 0, 0], ["Y", "2b", 0, 0.6662, 0.5], ["Co", "2b", 0, 0.3335, 0.5], ["Br", "4c", 0.1299, 0.4906, 0.3059], ["Br", "4c", 0.1666, 0.1867, 0.3093], ["Br", "4c", 0.1956, 0.8222, 0.3085]], "relaxed_in": "r²SCAN+U+rVV10 (U = 2.3 eV on Co)", "starting_structure": "a calculated one from the Alexandria database"}, "values": {"sites": {"Cs": {"Vzz_1e21_V_per_m2": -5.83, "asymmetry": 0.01, "isotope": "133Cs", "quadrupole_coupling_size_MHz": 0.484, "highest_NQR_line_MHz": 0.104}, "Y": {"Vzz_1e21_V_per_m2": 0.93, "asymmetry": 0.28}, "Co": {"Vzz_1e21_V_per_m2": 7.54, "asymmetry": 0.23, "isotope": "59Co", "quadrupole_coupling_size_MHz": 76.6, "highest_NQR_line_MHz": 16.3}, "Br1": {"Vzz_1e21_V_per_m2": -12.7, "asymmetry": 0.75, "Vzz_axis": "at 89° to its shortest bond (to Co)", "isotope": "79Br", "quadrupole_coupling_size_MHz": 94.9, "highest_NQR_line_MHz": 51.7}, "Br2": {"Vzz_1e21_V_per_m2": -12.3, "asymmetry": 0.74, "Vzz_axis": "at 88° to its shortest bond (to Co)", "isotope": "79Br", "quadrupole_coupling_size_MHz": 92.0, "highest_NQR_line_MHz": 50.0}, "Br3": {"Vzz_1e21_V_per_m2": -12.5, "asymmetry": 0.75, "Vzz_axis": "at 87° to its shortest bond (to Co)", "isotope": "79Br", "quadrupole_coupling_size_MHz": 93.3, "highest_NQR_line_MHz": 50.9}}}, "ground_state": {"method": "r²SCAN+U+rVV10", "program": "dft", "energy_above_hull_meV_per_atom": 56, "magnetic_order": "ferromagnetic", "kind_of_order_is_decided_in_this_method": false}, "notes_on_the_results": {"notes": ["By Löwdin's projections, Br1's p orbital along the axis of Vzz holds 1.90 electrons, and the two across it 1.79 each on average; Br2's p orbital along the axis of Vzz holds 1.90 electrons, and the two across it 1.79 each on average; Br3's p orbital along the axis of Vzz holds 1.90 electrons, and the two across it 1.79 each on average. These counts move charge from anions to cations, so they compare only between sites with like neighbours, and to about 0.03 electron. In our tests an imbalance of under 0.2 electron followed the gradient poorly.", "The remaining notes are on the crystal's structure and ground state.", "The crystal's relaxation began in space group P312 with 9 atoms in the primitive cell, and didn't keep that symmetry.", "The magnetic order is undecided, since the lowest states are too close to rank with confidence.", "The gap depends on the order: in r²SCAN+U+rVV10 and on the same k-points, another state, with opposed spins and no net moment, has a gap that is 0.07 eV wider.", "The electrons with a U may settle in several states, and this is the lowest that a search found in this cell."]}, "run_times": {"this_property": ["r²SCAN+U+rVV10 single point with electric field gradients (9 atoms, 180 k-points, spin-polarised): 46 s on 16 vCPUs (Intel Xeon).", "r²SCAN+U+rVV10 single point (9 atoms, 180 k-points, spin-polarised): 84 s on 16 vCPUs (Intel Xeon).", "Together these used 35 vCPU-minutes."]}}